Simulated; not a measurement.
{"step": "MoH2Cp2* → MoH2(Cp)* + (Cp)*", "covered_by": "(Cp)*, 3 in the cell, or 1.7 a nm²", "abbreviations": {"Cp": "cyclopentadienyl, C5H5"}, "face": "Mo(110)", "about": "Part of a network of reactions for the thermal atomic layer deposition of Mo on itself. The slab was cut from the crystal at rev-vdW-DF2's lattice (a = 3.149 Å), and is 6.7 Å thick, with its lowest 50% of atoms held. In rev-vdW-DF2's tests of this slab with Cl, CO and an adatom, a finer k-mesh than the energies' moved an energy of adsorption by up to 0.03 eV (1.5%), a wider cell (where the site was the same) by 0.02 eV (0.8%), and more held layers by 0.02 eV (0.9%), where the percentages are of those energies' mean size. ", "method": "Plane-wave PAW DFT in our DFT code. rev-vdW-DF2 made the structures and vibrations, from starts that learned potentials proposed, and r²SCAN+rVV10, optB88-vdW and RPBE are single points on those structures. optB88-vdW is close kin to rev-vdW-DF2, so their agreement shows little. RPBE has no dispersion, so it binds large fragments too weakly, to the slab and to each other. A star marks what is adsorbed. Energies are electronic, with no zero-point energy unless they say so. PET-MAD ran with D3 dispersion. The slab is Mo100, with its lowest 50 atoms held, in a cell of 1.75 nm² by 25 Å, with a dipole correction. Its k-mesh is 2×2 shifted for structures and 3×3 for energies, which are extrapolated from a Gaussian smearing of 0.2 eV. Each energy had a search for lower electronic states. rev-vdW-DF2's also tested for a magnet, and the other methods have spin only where it found one. In a bond or a structure the slab's atoms are marked (s) and the layer's (l), and z is from the slab's highest atom under the layer alone. Atoms count as bonded within 1.22 times the sum of their covalent radii plus 0.1 Å, and hollows of different stacking aren't told apart. Wavenumbers are with the slab held still, so by the reduced mass the stretch of a bond to one of its atoms is too low, by up to about half where that atom is much the lighter. The layer is held still too, so the stretch of a heavy atom's bond to one of its light atoms can be several times too low. The layer's copies are spectators, and whatever the equation names is added to them. Every structure has that same count, which stay whole on the slab but are arranged anew, and its energy is taken against the layer alone, as its own search arranged it, which needn't be the lowest way. What is added can squeeze the spectators into the rest of a small cell, which can cost more than on a wide face at this coverage. Only a metal atom that is added, bare or in a complex, may bond to spectators, and not if one of its ligands is their like. Any other bond to one counts as another species, and so as another step. Whether such a layer would form, or last at a process's temperature, isn't tested here. Each reactant and product is at its lowest found, in a cell of its own with the whole layer. But MoH2Cp2* was sought by landing the free molecule, so a lower form may lie behind a barrier. A path may pass through such a form, and the values still count from the given one.", "the_layer_alone_in_rev-vdW-DF2": {"copies_by_their_bonds": {"C to 1 Mo; C to 2 Mo (×4)": 3}}, "search": "The learned potential PET-MAD began 32 scans, tried tops in 112 further arrangements of the spectators, and refined the lowest. A further search put DFT's top on the clean face among the spectators. Another search began from a low pose of MoH2Cp2* that DFT had relaxed. DFT tried only the lowest few paths, and a lower one may exist. Moves between sites, of the spectators too, are taken to be faster than the step.", "known_errors": ["Against 15 barriers of small molecules on Ru, Rh, Ir and NiAl, derived from measurements (three are those of functionals that match molecular beams, one of them RPBE), the mean absolute error was 0.41 eV (46% of the mean size) in rev-vdW-DF2, 0.50 (55%) in r²SCAN+rVV10, 0.35 (39%) in optB88-vdW and 0.16 (18%) in RPBE. On average rev-vdW-DF2 put the 7 from the gas 0.56 eV (77%) too low, the 5 splittings on the surface 0.29 eV (31%) too low and the 3 recombinations 0.28 eV (22%) too high. In rev-vdW-DF2, 29 differences between them of over 0.2 eV (0.87 on average) were 58% off, and 86% had the right sign. So rev-vdW-DF2 missed our pass mark (0.2 eV and 25%, with differences under 50% off and 85% right in sign). RPBE met it. Trends between faces are barely tested. No measured case had a halogen, a precursor or a large ligand, or was on Mo or a silicide.", "In all 26 whole reactions that were checked against tabulated enthalpies (of metal halides, carbonyls and RuO₄), all four methods put the way from the gaseous precursor to the film too far uphill, by a mean 1.6 to 1.9 eV a molecule (47% to 57% of the mean size). Their spread doesn't show this error, and how it's shared among the steps is unknown.", "That check is of clean faces. Among spectators only two values were checked, water's binding among O on Ru and CO's barrier to burning among O on Rh (with 0.44 of a layer, against the measured 0.5), and the mean absolute error was 0.18 eV (20% of the mean size) in rev-vdW-DF2, 0.33 (37%) in r²SCAN+rVV10, 0.18 (21%) in optB88-vdW and 0.27 (30%) in RPBE. These are too few for a pass.", "A lower arrangement may exist. A fragment that is no step's reactant has seldom had such a start.", "Of 161 random states and tops on covered faces, a search twice as long from another seed found one lower by over 0.1 eV for 29 (18%), by 1.12 eV at most, and only a higher one for 25. It found one for 1 of the 2 that had none.", "In 14 random cases with no spin in the narrower cells, VASP's r²SCAN+rVV10 gave the saddles' heights over their two ends within 0.008 eV of this program's on average (1.0% of their mean size), and 0.04 eV at worst."], "outcome": "The top is a saddle that was converged on DFT's forces, with a negative curvature along its mode. DFT relaxations from its two sides gave the structures before and after it. Those could stop at 0.05 eV/Å, so either may be a shelf and no true minimum.", "top_above_the_reactants_eV": {"covered": {"rev-vdW-DF2": 0.3, "r²SCAN+rVV10": 0.33, "optB88-vdW": 0.27, "RPBE": 0.2, "range": "0.13 eV, 47% of their mean size (0.06 eV without RPBE)"}, "clean": {"rev-vdW-DF2": 0.31, "r²SCAN+rVV10": 0.3, "optB88-vdW": 0.27, "RPBE": 0.18}}, "top_above_the_free_molecule_eV": {"covered": {"rev-vdW-DF2": -3.86, "r²SCAN+rVV10": -4.28, "optB88-vdW": -3.73, "RPBE": -1.11, "range": "3.17 eV, 98% of their mean size (0.55 eV without RPBE)", "signs": "agree"}, "clean": {"rev-vdW-DF2": -4.31, "r²SCAN+rVV10": -4.72, "optB88-vdW": -4.15, "RPBE": -2.17}}, "rise_of_the_top_from_the_clean_face_eV": {"rev-vdW-DF2": 0.46, "r²SCAN+rVV10": 0.44, "optB88-vdW": 0.42, "RPBE": 1.06, "range": "0.64 eV, 108% of their mean size (0.04 eV without RPBE)", "signs": "agree"}, "entrance": "PET-MAD pressed the molecule through the layer onto the slab and lifted it off in several ways, and DFT relaxed only the highest point of the lowest one or two, with the height of its centre held and springs that keep its bonds from stretching far, which can raise it. A point whose layer then moved by over 0.8 Å is passed over, so the easiest way in may be lower. It lay 4.7 Å from the slab, and at -0.33 eV against the free molecule in rev-vdW-DF2. So no clear barrier over the gas was seen, but the potential may hide one further in.", "rates": {"about": "By transition-state theory, at kT/h over the highest in free energy of the top and the two sides, with no tunnelling, diffusion or count of equivalent paths. Where two fragments meet, a constant is per site, and is to be multiplied by both coverages. The adsorbate's atoms vibrate harmonically on a rigid slab, with imaginary modes and those under 50 cm⁻¹ raised to that, which understates the entropy of what is loosely bound. They leave out the layer's own vibrations and the entropy of its arrangements. The products apart have no energy here, so no rise to them is counted.", "°C": [200, 300, 400], "forward": {"rev-vdW-DF2_zero_point_change_to_the_top_eV": 0.0, "rev-vdW-DF2_prefactor_over_the_top_at_300_°C_per_s": "7.9e+12", "log10_rate_constant_per_s": {"rev-vdW-DF2": [9.7, 10.3, 10.7], "r²SCAN+rVV10": [9.4, 10.0, 10.5], "optB88-vdW": [10.0, 10.6, 10.9], "RPBE": [10.7, 11.1, 11.4], "range": [1.3, 1.1, 0.9], "range_without_RPBE": [0.6, 0.6, 0.4]}}, "from_the_gas": {"about": "Of an ideal gas that is trapped at every collision, and then either leaves or takes this step, on 15 sites a nm². It assumes a free way to where the path begins, which may be a ready hole in the layer, so the real chance may be orders of magnitude lower.", "collisions_per_site_and_s_at_10_Pa": [5300.0, 4900.0, 4500.0], "log10_chance_per_collision_if_the_way_in_is_free": {"rev-vdW-DF2": [0.0, 0.0, 0.0], "r²SCAN+rVV10": [0.0, 0.0, 0.0], "optB88-vdW": [0.0, 0.0, 0.0], "RPBE": [0.0, 0.0, 0.0], "range": [0.0, 0.0, 0.0], "range_without_RPBE": [0.0, 0.0, 0.0]}}}, "in_rev-vdW-DF2": {"apart": {"MoH2Cp2*": "Mo to 4 Mo; C to 1 Mo (×2); C to 3 Mo (×2); C to 2 Mo; H to 1 Mo (×2)"}, "along_the_path": {"before": {"eV_against_the_top_on_the_structures_mesh": -0.26, "parting_Mo1–C12_Å": 2.39, "bonded": "Mo to 4 Mo; C to 1 Mo (×2); C to 2 Mo (×2); C to 3 Mo; H to 1 Mo (×2)"}, "top": {"eV_against_the_top_on_the_structures_mesh": 0.0, "parting_Mo1–C12_Å": 2.91, "bonded": "Mo to 4 Mo; C to 1 Mo (×2); C to 2 Mo (×2); C to 3 Mo; H to 1 Mo (×2)"}, "after": {"eV_against_the_top_on_the_structures_mesh": -0.13, "parting_Mo1–C12_Å": 3.37, "bonded": "Mo to 4 Mo; C to 1 Mo (×3); C to 3 Mo; C to 2 Mo; H to 1 Mo; H to 2 Mo"}}, "at_the_top": {"bonds_to_the_slab_Å": {"Mo1–Mo(s)": [2.61, 2.69, 2.84, 3.1], "C12–Mo(s)": [2.18], "C14–Mo(s)": [2.4, 2.65], "C16–Mo(s)": [2.14], "C18–Mo(s)": [2.48, 2.53, 2.56], "C20–Mo(s)": [2.29, 2.46], "H22–Mo(s)": [1.89], "H23–Mo(s)": [1.91]}, "own_bonds_Å": {"Mo1–C2": 2.34, "Mo1–C4": 2.36, "C2–C4": 1.43, "Mo1–C6": 2.38, "C4–C6": 1.43, "Mo1–C8": 2.38, "C6–C8": 1.42, "Mo1–C10": 2.35, "C2–C10": 1.43, "C8–C10": 1.43, "C12–C14": 1.48, "C14–C16": 1.47, "C16–C18": 1.48, "C12–C20": 1.49, "C18–C20": 1.52, "Mo1–H22": 1.83, "Mo1–H23": 1.86}, "bader_charge_e": -1.69, "bader_charges_e": {"Mo1": 0.74, "C2": -0.15, "C4": -0.13, "C6": -0.12, "C8": -0.13, "C10": -0.14, "C12": -0.23, "C14": -0.26, "C16": -0.21, "C18": -0.32, "C20": -0.3}, "work_function_eV": {"the_layer_alone": 3.71, "with_it": 3.46}, "wavenumbers_cm-1": "120i 61 81 95 119 123 127 153 201 255 271 290 306 324 387 409 429 514 558 566 572 641 675 692 730 733 754 759 766 806 816 832 835 855 862 888 923 933 988 997 1003 1012 1045 1052 1078 1103 1149 1171 1191 1234 1242 1243 1256 1330 1340 1342 1359 1402 1410 2935 2951 2999 3028 3048 3122 3126 3135 3140 3150", "to_the_nearest_spectators_Å": ["H17–H(l) 2.00", "H19–H(l) 2.04", "H5–H(l) 2.26"], "structure_Å": "Mo1 0.00 0.00 2.02; C2 1.80 -0.90 3.21; H3 2.56 -1.55 2.77; C4 1.91 0.52 3.31; H5 2.72 1.12 2.92; C6 0.77 0.99 4.04; H7 0.55 2.03 4.28; C8 -0.03 -0.13 4.40; H9 -0.96 -0.10 4.95; C10 0.61 -1.30 3.88; H11 0.23 -2.31 3.99; C12 -2.57 1.35 2.24; H13 -2.02 1.10 3.14; C14 -3.83 0.61 1.94; H15 -3.92 -0.41 2.32; C16 -4.94 1.56 2.01; H17 -5.84 1.43 2.63; C18 -4.37 2.91 1.79; H19 -4.90 3.74 2.28; C20 -2.86 2.78 1.94; H21 -2.30 3.51 2.54; H22 -1.40 -1.17 1.84; H23 -0.13 1.80 1.57; Mo(s) 1.56 -1.20 -0.03; Mo(s) 0.70 1.36 -0.09; Mo(s) -1.14 -1.31 -0.03; Mo(s) -2.06 1.34 0.12; Mo(s) -4.86 1.30 -0.11; Mo(s) -5.76 3.92 -0.11; Mo(s) -3.04 3.81 -0.10; H(l) -6.07 -0.55 2.72; H(l) -4.50 5.69 2.71; H(l) 1.85 3.19 2.66"}}, "doubts": ["Some of these results are doubtful; see the notes after them."], "notes_on_the_results": {"doubts": ["MoH2Cp2* has a ring that lies on the surface, and holds its Mo by only one carbon, so it's well on the way to splitting.", "MoH2Cp2* on the clean face has a ring that lies on the slab, and holds its Mo by only one carbon, so it's well on the way to splitting.", "In rev-vdW-DF2 2 of 5 starts of MoH2Cp2* on the clean face didn't stay as they were. The lowest of those became MoH2(cyclo[CCHCHCHCH])(Cp)* + H*, 0.69 eV below the given state, which may be short-lived.", "On PET-MAD 19 of 64 starts of MoH2Cp2* on the clean face broke up, so it may split as it lands. Its state is only the lowest that stayed whole."]}, "run_times": ["a search for a fragment's layers with the learned potential PET-MAD (190 atoms): 2,971 s on 16 vCPUs (AMD EPYC).", "anneals by molecular dynamics, and relaxations with a learned potential, and not DFT (130 atoms): 124 s on one shared H100.", "relaxations with a learned potential, and not DFT (130 atoms): 2 s on one shared H100.", "rev-vdW-DF2 relaxation of a slab in our DFT code, 4 runs (130 atoms): 155 to 189 s each on 16 vCPUs (AMD EPYC).", "rev-vdW-DF2 single point on a slab in our DFT code, with a search for lower electronic states, 3 runs (130 to 153 atoms): 88 to 780 s each on 16 vCPUs (AMD EPYC).", "a search for a fragment's poses with the learned potential PET-MAD (123 atoms): 732 s on 16 vCPUs (AMD EPYC).", "a search for a step's saddles with the learned potential PET-MAD, 4 runs (123 to 153 atoms): 2,568 to 4,586 s each on 16 vCPUs (AMD EPYC, Intel Xeon).", "a search for a fragment's poses among spectators with the learned potential PET-MAD (153 atoms): 1,624 s on 16 vCPUs (AMD EPYC).", "rev-vdW-DF2 search for a saddle and its ends in our DFT code, with the learned potential PET-MAD choosing the steps, 2 runs (153 atoms): 1,117 to 3,779 s each on 16 vCPUs (AMD EPYC).", "r²SCAN+rVV10 single point on a slab in our DFT code, with a search for lower electronic states, 2 runs (130 to 153 atoms): 260 to 334 s each on 16 vCPUs (AMD EPYC).", "optB88-vdW single point on a slab in our DFT code, with a search for lower electronic states, 2 runs (130 to 153 atoms): 120 to 208 s each on 16 vCPUs (AMD EPYC, Intel Xeon).", "RPBE single point on a slab in our DFT code, with a search for lower electronic states, 2 runs (130 to 153 atoms): 71 to 101 s each on 16 vCPUs (AMD EPYC).", "rev-vdW-DF2 force constants of an adsorbate by finite differences in our DFT code, 4 runs (153 atoms): 1,492 to 2,810 s each on 16 vCPUs (AMD EPYC, Intel Xeon)."]}